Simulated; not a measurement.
{"formula": "Zr3Zn3C", "space_group": "Fd-3m", "property": "surface energy and work function", "of": {"face": "(1 1 0)", "termination": "half a plane of ZnC, with 2 Zr at 0.51 Å beneath it as cut"}, "method": {"name": "r²SCAN on a slab", "program": "dft", "known_error": "In our r²SCAN tests, work functions were 0.2 eV too low on average and up to 0.7 (37 faces of 16 crystals), and five elements' mean surface energies within 21% of measurement; compounds' are untested."}, "notes": ["The surface stress is rough: in our test on one face of a metal, it went from 0.8 to 1.9 N/m with the mesh and the thickness.", "The cut leaves half of one plane on each side, and a face that ends in a whole plane can have very different values.", "The cut breaks 40.0 Zr–Zn (2.94 to 3.11 Å), 11.4 Zr–Zr (3.21 Å), 5.7 Zn–Zn (2.61 Å) and 5.7 Zr–C (2.30 Å) bonds per nm², for the two new faces together.", "The slab is bare and stoichiometric. A learned potential (PET-OMat) chose its cut and starting positions, from which r²SCAN relaxed it. A reconstruction may have been missed, and no other thickness was tried."], "caution": "Some of these results are doubtful; see the notes after them.", "values": {"surface_energy_J_per_m2": 1.98, "work_function_eV": 3.43, "tensile_surface_stress_averaged_over_directions_N_per_m": 0.4, "outer_atoms_move_out_from_slab_middle_A": {"Zn": -0.27, "C": -1.99}}, "structure": {"origin_choice": 2, "cell": {"a": 12.182}, "sites": [["Zr", "48f", 0.4342, 0.125, 0.125], ["Zn", "16c", 0, 0, 0], ["Zn", "32e", 0.2047, 0.2047, 0.2047], ["C", "16d", 0.5, 0.5, 0.5]], "relaxed_in": "r²SCAN", "starting_structure": "a calculated one from the Materials Project", "slab": {"atoms": 84, "thickness_A": 12.9, "surface_cell": {"a": 8.61, "b": 12.18, "gamma": 90.0}}}, "ground_state": {"method": "r²SCAN", "program": "dft", "energy_above_hull_meV_per_atom": 0, "magnetic_order": "none"}, "notes_on_the_results": {"notes": ["Relaxing forms new Zr–C bonds of 2.31 Å in place of severed ones.", "It moves C atoms by up to 2.5 Å, so the values are of a face that has rearranged, and may no longer end as it was cut.", "Another cut of this face gives 2.0 J/m², as the mean of its two sides."]}, "run_times": {"this_property": ["The learned potential PET-OMat, first guess at the structure, which DFT may not use (28 atoms): 11 s on 4 vCPUs (AMD EPYC).", "The learned potential PET-OMat, screening and relaxations of candidate slabs, 4 runs: from 95 s (at most 112 atoms, 1 face) to 5.3 min (at most 184 atoms, 1 face) on 16 vCPUs (AMD EPYC), summing to 13 min.", "r²SCAN relaxation in a fixed cell, 2 runs (cell with vacuum, 5 steps): 5 s (56 atoms, 25 k-points) and 8 s (84 atoms, 15 k-points) on one H100 GPU.", "r²SCAN relaxation in a fixed cell, 3 runs (cell with vacuum): from 41 s (56 atoms, 25 k-points, 5 steps) to 3.1 min (84 atoms, 15 k-points, 7 steps) on 16 vCPUs, summing to 4.8 min.", "r²SCAN single point (56 atoms, 49 k-points, cell with vacuum): 4 s on one H100 GPU.", "r²SCAN single point, 3 runs (28 atoms): from 2.0 min (539 k-points) to 5.7 min (560 k-points) on 4 vCPUs (Intel Xeon), summing to 12 min.", "r²SCAN single point, 4 runs (cell with vacuum): from 38 s (56 atoms, 49 k-points) to 3.6 min (84 atoms, 35 k-points) on 16 vCPUs, summing to 7.2 min.", "Together these used 7.5 vCPU-hours and 17 s of an H100.", "These runs were for 5 cuts of its faces together."]}}